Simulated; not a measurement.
{"film": "Ir", "face": "Ir(100)", "precursor": "Ir(C2H4)2Cp", "co_reactants": ["NH3"], "abbreviations": {"CpH": "cyclopentadiene, C5H6", "Cp": "cyclopentadienyl, C5H5"}, "about": "A calculated cycle of thermal atomic layer deposition (ALD), in growth on one face of the film itself, so it says nothing of nucleation on another material. Its values are calculated, and use a measurement only where they say so. The precursor and the process may never have been tried, and volatility wasn't calculated. * marks an adsorbed species, (g) a gas and (s) a solid. Formulas show which atoms are joined, and no multiple bonds.", "caveat": "In rev-vdW-DF2's tests of this slab with Cl, CO and an adatom, a finer k-mesh than the energies' moved an energy of adsorption by up to 0.009 eV (0.5%), a wider cell (where the site was the same) by 0.02 eV (0.9%), and more held layers by 0.06 eV (3.3%), where the percentages are of those energies' mean size. This face is as it was cut. A real clean Ir(100) takes on a denser, nearly hexagonal top layer, which many adsorbates undo, and which wasn't calculated.", "series": ["Thermal ALD on Ir(100) with NH3, in which the metal's precursor changes", "Thermal ALD on Ir(100) from Ir(C2H4)2Cp, in which the co-reactant changes", "Thermal ALD from Ir(C2H4)2Cp and NH3, in which the film or its face changes"], "conditions": "Ir(C2H4)2Cp at 10 Pa for 2 s, then NH3 at 100 Pa for 10 s, each followed by 5 s in vacuum.", "method": {"slab": "The slab was cut from the crystal at rev-vdW-DF2's lattice (a = 3.859 Å), and is 7.7 Å thick, with its lowest 60% of atoms held. In rev-vdW-DF2 its surface energy is 22% above that of the lowest face that was tried, (111).", "dft": "Plane-wave PAW DFT in our DFT code. Each adsorbed fragment and each step was calculated alone on a slab about 11 to 14 Å wide. Learned potentials proposed poses and paths, and rev-vdW-DF2 gave the structures and the adsorbates' harmonic vibrations. r²SCAN+rVV10, optB88-vdW and RPBE are single points on those. optB88-vdW is close kin to rev-vdW-DF2, so their agreement shows little. RPBE has no dispersion, and can leave a molecule unbound on those structures, which acts as a false barrier to its landing, so its kinetics means little for bulky precursors.", "network": "The steps were listed by rule: the loss of each ligand, the scissions of small fragments, chosen transfers of H and of ligands, and the ways to volatile products. A step outside that list may be faster. A metal complex or silane that any of our cycles doses is taken only in the pose in which it lands, even where a step makes it on the face. Some have a form that is lower by 0.2 to about 2 eV, so such a step can be far too slow. A larger ligand breaks down only by the one or two routes that a rough search with the learned potential PET-MAD found easiest, and takes H in one order. That choice matters: for one Ru precursor, adding other cycles' carbon fragments cut the growth 7 to 600 times, and the precursor's own deposition thousands of times.", "rates": "Harmonic transition-state theory, on the adsorbates' own modes less a saddle's lowest, with those under 50 cm⁻¹ raised to that, and ideal gases with their full entropy. There's no tunnelling, and equivalent paths count once. Diffusion and a molecule's landing in its adsorbed state are assumed to have no barrier. An atom joins or leaves a solid, with no barrier, as a bare adatom. On a flat face a lone one usually lies well above the solid, so the last ligand may leave more easily at a real step or island. A metal atom can also do so with one of the face's O, as at a kink, and in a further run with one halogen. Either can give etching, which may or may not be real. Where DFT's layers of a compound film's own elements, or of Al or Zn, gather into islands, atoms also pass straight between those and the solids, which can speed etching as well as growth, though a step's values are a lone adatom's. Other atoms first have to leave theirs.", "simulation": "Our own mean-field rate equations, with 15 sites a nm² and nothing fitted to measurements, ran from the clean face for up to 100 cycles. Residues can go on building up for thousands, so even a growth that isn't marked as still changing may later fall, or stop. By-products never return, one with a metal, Si or B but no C or H leaves no faster than its vapour pressure in that functional allows (where it isn't also a reactant, and the calculated solids and 100 Pa of O2 can make it up; RPBE's is often many powers of ten above the others', and can give false etching), and the face keeps its structure. In a cycle, residues stay on top and block the face, and a solid that their chemical potentials favour is only noted. The precursor was also run by itself, on the steps that all its cycles on this face share, and once more with its metal's carbides, nitrides, oxides and phosphides free to grow and one atomic layer of the film within reach. Any carbon of its own can also become graphite, with no barrier, in a third such run, and in no other. In those three its own O, and its N except on a nitride, are crowded as its other fragments are. No other solid has a surface of its own, so the model can miss the growth of an oxide that ends a real window. The cycles ended sooner only where they repeated exactly, or were very slow to integrate. Any others are marked as still changing if their deposit varied by over 5% plus 0.005 atoms a nm² in the last 30, unless they swing. A swing's mean can depend on the time steps. Bare foreign adatoms that are under 1e-20 a site name no solid, unless the face also holds islands of them, or bare carbon chains.", "crowding": "A fragment's binding weakens as in DFT's layers of it, or of one with the same two or more atoms other than H, and steeply beyond the densest, which a small cell can make too sharp for a large ligand. Any other, and NH3, is raised by the layer's spreading pressure times its van der Waals footprint, and if it's volatile by at most its binding. Any attraction in DFT's layers is left out, unless single atoms gather into islands. A gas with a calculated vapour pressure counts as volatile above 1e-4 Pa, a sharp switch that can itself start or stop the growth. Only this cycle's own layers lend their curves, so another cycle on this face may crowd the same fragment differently. A molecule that may lie on top of the layer takes almost no room, so one that evaporates slowly can pile up past a layer. A metal complex's saddle is raised as its reactants are, and any other by the mean of its two sides. There are no hydrogen bonds between unlike species, so NH3 and H2O are hindered too much. In 5678 of our rev-vdW-DF2 calculations of a fragment or a saddle in a layer of another, made after this rule was chosen, the mean rise was 0.52 eV, and 0.80 eV by this rule, whose mean error was 0.50 eV (77% of the rises' mean size). 40% of those layers were of O, CO, Cl or F, and 75% on pure metals. A full layer can jam, since a step's products need their whole size in it, which can give a false lack of growth. Growth can be very sensitive to those sizes: making one residue 7% smaller cut one cycle's a hundredfold, and giving fragments that differ only in H their own sizes, in place of one, moved some onsets by over 200 K, in several functionals alike. The model also assumes that H crowds only H, that bare metal atoms crowd only each other, that a co-reactant's own O, N, halogen, Si, B, Al or Zn species crowd only each other (but for O beside a halide or oxide precursor), and that all the rest crowd each other. In DFT's layers those groups do crowd each other. The assumption stands in for a real layer's defects and for reactions on top of it, so the groups' amounts can add up to more than a real face holds. One further run has a single group. Where a layer was calculated in two cells, and its lone fragment binds more strongly in the wider one than in the narrower, that gain is left out, as is any smaller repulsion."}, "checks_against_measurements": ["This model missed our pass mark against published processes (70% of each outcome right, and temperatures within 50 K, better than guessing their median and 75% in order). So did an earlier version, whose cases guided its changes. It ran at its own doses, on flat faces, and is fitted to no case, but wasn't built blind to any. Growth counted, self-limited or not, at any temperature that the paper tried, unless one foreign solid stayed favoured. The figures are rev-vdW-DF2's. Its new cases are too few for a pass. Of 6 processes that grew the metal, it grew it in 3, but all of those are just old cases with one more dose. In 6 that grew an oxide or a nitride, it grew no metal, but nothing else either. For 7 precursors, its temperatures of decomposition were a mean 219 K from the published ones (42% of the absolute temperature; +162 K with its sign), or 120 K (23%; +40 K) if their carbon can become graphite, against 85 K for guessing their median. Many of the published ones are only upper bounds, and one is disputed. On the old cases, which are no test of the changes, it grew the metal in 19 of the 24 that did (RPBE in 4, and rev-vdW-DF2 in 2 if every adsorbate crowds every other), and wrongly in 3 of the 11 that didn't. It was off by 78 K (16%; +58 K) in 18 lowest reported temperatures of growth, against 47 K for guessing, and by 267 K (50%; +255 K) in 8 of decomposition, or 126 K (24%; +37 K) with graphite, against 86 K. Temperatures outside 50 to 650 °C count as those ends, and without graphite 9 of the 15 precursors didn't decompose below 650 °C. Most of the processes that grew the metal burn the ligands of Ru, Rh or Ir, and none confirms the model's growth from a chloride, or of a silicide or an aluminide.", "The model also missed our pass mark on published processes for Co, Cu, Ni, Pt, W and four nitrides, with no silicide or aluminide among them. They were listed beforehand, but the model was then changed after runs on closely related cycles, and a few weren't calculated. In rev-vdW-DF2 it grew the metal in 13 of 15 that did (7 if every adsorbate crowds every other, and 4 in RPBE), though two of those were only a Cu precursor's own decomposition. The count stayed at 13 until more of nitrogen's steps were added, which made it 14, but that came after these results had been seen, so the gain is no test. It grew the metal in just 2 of 12 more that had been set aside as poorer tests. It grew a conducting nitride in 2 of 10 that did, and only from 450 °C. Of 28 that gave an oxide, another nitride or nothing, it wrongly grew the conductor in 11 (4 with that crowding), and nothing in 14. With O₂ or O₃ as the only co-reactant, all 12 processes of Co, Cu, Ni and W really gave oxides, but it gave the metal in 7. It was off by a mean 122 K (23% of the absolute temperature; +89 K with its sign) in 11 lowest reported temperatures of growth, most of all on the nitrides, against 79 K for guessing their median. In 11 temperatures of decomposition, many only bounds and none on Cu or Ni, it was off by 264 K (51%; +264 K), or 135 K (26%; +84 K) with graphite, against 66 K. Those figures count as 650 °C the 2 that didn't grow below that, and the 7 that didn't decompose (1 with graphite).", "Against the tabulated enthalpies of 26 whole reactions of 12 precursors (halides, carbonyls and RuO₄), for each molecule of precursor, the mean absolute error was 1.57 eV (47% of the mean size) in rev-vdW-DF2, 1.59 (47%) in r²SCAN+rVV10, 1.94 (57%) in optB88-vdW and 1.76 (52%) in RPBE. Every one was too far uphill in every method, so the methods' spread doesn't show this error. VASP repeated three of them in all but RPBE, and was a further 0.05 to 0.36 eV uphill (2% to 13% of the error). In rev-vdW-DF2, 93 differences between them of over 0.3 eV (5.1 on average) were 15% off, and 95% had the right sign. So rev-vdW-DF2 missed our pass mark (0.5 eV and 15%). For 3 that burn two precursors' ligands, the mean absolute error was 5.53 eV (8.9% of the mean size) in rev-vdW-DF2, 4.46 (7.1%) in r²SCAN+rVV10, 5.67 (9.1%) in optB88-vdW and 4.88 (7.8%) in RPBE. So rev-vdW-DF2 missed our pass mark (the same).", "Against 15 barriers of small molecules on Ru, Rh, Ir and NiAl, derived from measurements (three are those of functionals that match molecular beams, one of them RPBE), the mean absolute error was 0.41 eV (46% of the mean size) in rev-vdW-DF2, 0.50 (55%) in r²SCAN+rVV10, 0.35 (39%) in optB88-vdW and 0.16 (18%) in RPBE. On average rev-vdW-DF2 put the 7 from the gas 0.56 eV (77%) too low, the 5 splittings on the surface 0.29 eV (31%) too low and the 3 recombinations 0.28 eV (22%) too high. In rev-vdW-DF2, 29 differences between them of over 0.2 eV (0.87 on average) were 58% off, and 86% had the right sign. So rev-vdW-DF2 missed our pass mark (0.2 eV and 25%, with differences under 50% off and 85% right in sign). RPBE met it. Trends between faces are barely tested. No measured case had a halogen, a precursor or a large ligand, or was on Mo or a silicide.", "Against 9 binding energies of H, O and small molecules on Ru, Rh and Ir, derived from measurements, the mean absolute error was 0.33 eV (29% of the mean size) in rev-vdW-DF2, 0.49 (43%) in r²SCAN+rVV10, 0.33 (29%) in optB88-vdW and 0.29 (25%) in RPBE. In rev-vdW-DF2, all of them were too strong. RPBE's error is mostly that of NH₃ and two alkanes, which it binds too weakly or not at all. In rev-vdW-DF2, 7 differences between them of over 0.2 eV (0.61 on average) were 25% off, and 100% had the right sign. So rev-vdW-DF2 missed our pass mark (0.2 eV and 25%, with differences under 50% off and 85% right in sign). Trends between faces are barely tested. No measured case had a halogen, a precursor or a large ligand, or was on Mo or a compound."], "this_network": {"fragments": 67, "steps": {"with a saddle": 86, "with no saddle on their lowest proposed path": 1, "with an estimated top": 3, "dropped, since a fragment of theirs falls apart by itself": 1, "left out for want of a value": 1}, "layers": 14, "left_out": ["C2H5* → CH3* + CH2*"]}, "how_steps_are_given": "Each functional's list is the reaction energy and the barrier (electronic, in eV), and log10 of the rate constant per second at 200, 300 and 400 °C. All are for the bare face, and count from reactants that lie apart, so crowding changes them. A rate is the constant times each reactant's coverage, and a landing's is for one site at its dose's pressure. The bonds and the prefactor are rev-vdW-DF2's, and the prefactor goes with the electronic barrier at 300 °C. The lists of fastest steps rank only scissions, chosen transfers and desorption, and not additions or most other reverse steps, which may be faster.", "cycle": {"simulation": "rev-vdW-DF2's at 375 °C", "outcome": "self-limited growth", "its last cycle's balance for each Ir atom, to two figures, without traces but with side reactions, which an endless supply of gas can make huge": "Ir(C2H4)2Cp(g) + 5.6e+06 NH3(g) → Ir(s) + 0.48 C2H4(g) + 6.5 HCN(g) + 8.5e+06 H2(g) + 2.8e+06 N2(g) + 1.6 CH4(g)", "route": "One closed route along that cycle's net flows, for one unit of Ir. Others run beside it, so its net reaction needn't be the balance.", "net": {"reaction": "Ir(C2H4)2Cp(g) + 9 NH3(g) → Ir(s) + 9 HCN(g) + 31/2 H2(g)", "electronic energy, and free energy at 200, 300 and 400 °C with each gas at 1 bar, in eV": {"rev-vdW-DF2": [18.1, 5.43, 3.52, 1.57], "r²SCAN+rVV10": [20.33, 7.66, 5.75, 3.79], "optB88-vdW": [17.12, 4.45, 2.54], "RPBE": [17.12, 4.45, 2.53]}, "by_other_methods": {"about": "Enthalpy at 298 K, partly from measurement. The gases and the solid's free atoms are in each method, in Gaussians, with rev-vdW-DF2's vibrations. The atoms condense by their elements' measured enthalpies of sublimation (CRC Handbook, 2000), and a compound forms from its elements in rev-vdW-DF2. It has no spin–orbit coupling, whose lowering of a heavy atom would put deposition further downhill. No rate or simulation uses it. Against the tabulated enthalpies of 12 reductions of gaseous halides and oxides by H₂, the mean absolute error was 0.46 eV (20% of the mean size) in ωB97M-V, 0.55 (23%) in ωB97M(2) and 0.35 (15%) in CCSD(T). So ωB97M-V missed our pass mark (0.5 eV and 15%). On the 26 reactions by which the slabs' methods were checked, the mean absolute error was 0.72 eV (21% of the mean size) in ωB97M-V, 0.85 (25%) in ωB97M(2) and 0.32 (9.4%) in CCSD(T). On the 3 that burn ligands, the mean absolute error was 1.68 eV (2.7% of the mean size) in ωB97M-V, 1.68 (2.7%) in ωB97M(2) and 0.32 (2.1%) in CCSD(T) (on the 1 that gave a value). No scored case had Rh or Ir.", "enthalpy_at_25_°C_eV": {"CCSD(T)": 14.35, "ωB97M-V": 15.43, "ωB97M(2)": 15.38}}}, "doses": [{"dose": "Ir(C2H4)2Cp", "sum": "Ir(C2H4)2Cp(g) → Ir(s) + 2 CHCCHC* + 9/2 H2(g) + C*", "steps": [{"step": "Ir(C2H4)2Cp(g) → Ir(C2H4)2(Cp)*", "rev-vdW-DF2": [-1.6, 0.0, 3.7, 3.6, 3.6], "r²SCAN+rVV10": [-2.0, 0.0, 3.7, 3.6, 3.6], "optB88-vdW": [-1.54, 0.0, 3.7, 3.6, 3.6], "RPBE": [0.09, 0.09, -1.9, -1.6, -1.4]}, {"step": "Ir(C2H4)2(Cp)* → Ir(C2H4)2* + (Cp)*", "note": "Its top is the highest of several saddles.", "rev-vdW-DF2": [-4.13, 0.2, 10.4, 10.7, 10.9], "r²SCAN+rVV10": [-4.46, 0.2, 10.4, 10.7, 10.9], "optB88-vdW": [-4.04, 0.2, 10.4, 10.7, 10.9], "RPBE": [-3.4, 0.18, 10.6, 10.9, 11.1], "bonds_at_the_saddle": "Ir–C 2.59 Å", "log10_prefactor": 12.5}, {"step": "Ir(C2H4)2* → Ir(C2H4)* + C2H4*", "rev-vdW-DF2": [-0.24, 0.19, 10.7, 11.0, 11.3], "r²SCAN+rVV10": [-0.2, 0.2, 10.6, 10.9, 11.2], "optB88-vdW": [-0.28, 0.18, 10.9, 11.2, 11.4], "RPBE": [-0.37, 0.2, 10.6, 11.0, 11.2], "bonds_at_the_saddle": "Ir–C 2.99 Å", "log10_prefactor": 12.7}, {"step": "(Cp)* → CHCHCHCHCH*", "rev-vdW-DF2": [0.34, 0.94, 3.0, 4.7, 5.9], "r²SCAN+rVV10": [0.29, 0.91, 3.4, 5.0, 6.2], "optB88-vdW": [0.36, 0.99, 2.5, 4.3, 5.6], "RPBE": [0.38, 0.98, 2.6, 4.4, 5.6], "bonds_at_the_saddle": "C–C 1.98 Å", "log10_prefactor": 13.0}, {"step": "CHCHCHCHCH* → CHCHCCHCH* + H*", "note": "Its lowest proposed path had no saddle. Any further barrier is the height of a pose on that path over the lowest one.", "rev-vdW-DF2": [-0.85, 0.0, 13.0, 13.1, 13.1], "r²SCAN+rVV10": [-1.06, 0.0, 13.0, 13.1, 13.1], "optB88-vdW": [-0.8, 0.0, 13.0, 13.1, 13.1], "RPBE": [-0.77, 0.0, 13.0, 13.1, 13.1], "log10_prefactor": 13.1}, {"step": "CHCHCCHCH* → CHCHCCHC* + H*", "rev-vdW-DF2": [0.44, 1.2, 1.8, 3.9, 5.3], "r²SCAN+rVV10": [0.37, 1.21, 1.7, 3.8, 5.2], "optB88-vdW": [0.48, 1.25, 1.3, 3.4, 4.9], "RPBE": [0.5, 1.24, 1.3, 3.4, 4.9], "bonds_at_the_saddle": "C–H 1.46 Å", "log10_prefactor": 14.4}, {"step": "CHCHCCHC* → CHCCHC* + CH*", "rev-vdW-DF2": [-0.4, 1.25, 0.4, 2.7, 4.2], "r²SCAN+rVV10": [-0.44, 1.28, 0.2, 2.5, 4.1], "optB88-vdW": [-0.26, 1.3, -0.1, 2.2, 3.9], "RPBE": [-0.42, 1.24, 0.6, 2.8, 4.4], "bonds_at_the_saddle": "C–C 2.03 Å", "log10_prefactor": 13.7}, {"step": "Ir(C2H4)* → Ir* + C2H4*", "rev-vdW-DF2": [0.26, 5.0, 6.3, 7.2], "r²SCAN+rVV10": [0.28, 0.68, 5.1, 6.4, 7.2], "optB88-vdW": [0.24, 5.1, 6.3, 7.2], "RPBE": [0.52, 1.0, 1.7, 3.6, 4.8], "bonds_at_the_saddle": "Ir–C 3.28 Å", "log10_prefactor": 12.4}, {"step": "C2H4* → CH2CH* + H*", "times": "2", "rev-vdW-DF2": [-0.41, 0.29, 11.2, 11.4, 11.5], "r²SCAN+rVV10": [-0.57, 0.18, 12.3, 12.3, 12.3], "optB88-vdW": [-0.24, 0.45, 9.4, 10.0, 10.3], "RPBE": [-0.2, 0.47, 9.2, 9.8, 10.2], "bonds_at_the_saddle": "C–H 1.47 Å", "log10_prefactor": 13.9}, {"step": "CH2CH* → C2H2* + H*", "times": "2", "rev-vdW-DF2": [-0.76, 0.27, 10.6, 11.0, 11.4], "r²SCAN+rVV10": [-0.83, 0.22, 11.0, 11.4, 11.7], "optB88-vdW": [-0.77, 0.27, 10.5, 11.0, 11.3], "RPBE": [-0.74, 0.26, 10.6, 11.1, 11.4], "bonds_at_the_saddle": "C–H 1.44 Å", "log10_prefactor": 13.4}, {"step": "C2H2* → CHC* + H*", "times": "2", "rev-vdW-DF2": [0.21, 0.94, 4.5, 6.1, 7.2], "r²SCAN+rVV10": [0.11, 0.92, 4.7, 6.2, 7.3], "optB88-vdW": [0.27, 1.0, 3.9, 5.6, 6.8], "RPBE": [0.26, 0.98, 4.1, 5.7, 6.9], "bonds_at_the_saddle": "C–H 1.47 Å", "log10_prefactor": 14.3}, {"step": "2 CHC* → CHCCHC*", "rev-vdW-DF2": [0.23, 1.59, -4.1, -1.1, 1.0], "r²SCAN+rVV10": [0.32, 1.7, -5.3, -2.1, 0.1], "optB88-vdW": [0.22, 1.63, -4.5, -1.5, 0.7], "RPBE": [0.25, 1.61, -4.2, -1.2, 0.9], "bonds_at_the_saddle": "C–C 1.84 Å", "log10_prefactor": 12.9}, {"step": "CH* → C* + H*", "rev-vdW-DF2": [0.09, 1.03, 3.5, 5.2, 6.5], "r²SCAN+rVV10": [0.01, 1.06, 3.3, 5.0, 6.3], "optB88-vdW": [0.13, 1.09, 2.9, 4.8, 6.1], "RPBE": [0.14, 1.08, 3.0, 4.8, 6.1], "bonds_at_the_saddle": "C–H 1.46 Å", "log10_prefactor": 14.3}, {"step": "2 H* → H2*, with no saddle by assumption", "times": "9/2", "note": "Many starts of H2* fell apart as they relaxed on the learned potential PET-MAD, so the simulation lets it split and rejoin with no saddle, beside any path that has one. DFT didn't test that.", "reaction_energy_eV": {"rev-vdW-DF2": 1.24, "r²SCAN+rVV10": 1.51, "optB88-vdW": 1.13, "RPBE": 1.04}}, {"step": "H2* → H2(g)", "times": "9/2", "rev-vdW-DF2": [0.05, 0.05, 11.7, 11.6, 11.6], "r²SCAN+rVV10": [0.07, 0.07, 11.5, 11.5, 11.4], "optB88-vdW": [0.06, 0.06, 11.5, 11.5, 11.5], "RPBE": [-0.03, 0.0, 12.6, 12.3, 12.2], "log10_prefactor": 12.1}, {"step": "Ir* → Ir(s)", "reaction_energy_eV": {"rev-vdW-DF2": -0.85, "r²SCAN+rVV10": -0.91, "optB88-vdW": -0.74, "RPBE": -0.7}}]}, {"dose": "NH3", "sum": "2 CHCCHC* + 9 NH3(g) + C* → 9 HCN(g) + 11 H2(g)", "steps": [{"step": "CHCCHC* → 2 CHC*", "times": "2", "rev-vdW-DF2": [-0.23, 1.36, -0.3, 2.1, 3.9], "r²SCAN+rVV10": [-0.32, 1.38, -0.5, 1.9, 3.7], "optB88-vdW": [-0.22, 1.4, -0.8, 1.7, 3.5], "RPBE": [-0.25, 1.36, -0.3, 2.1, 3.9], "bonds_at_the_saddle": "C–C 1.84 Å", "log10_prefactor": 14.1}, {"step": "NH3(g) → NH3*", "times": "9", "rev-vdW-DF2": [-1.39, 0.0, 5.3, 5.2, 5.2], "r²SCAN+rVV10": [-1.55, 0.0, 5.3, 5.2, 5.2], "optB88-vdW": [-1.37, 0.0, 5.3, 5.2, 5.2], "RPBE": [-0.86, 0.0, 5.3, 5.2, 5.2]}, {"step": "NH3* → NH2* + H*", "times": "9", "rev-vdW-DF2": [-0.35, 1.06, 2.3, 4.0, 5.2], "r²SCAN+rVV10": [-0.46, 1.04, 2.5, 4.2, 5.3], "optB88-vdW": [-0.31, 1.11, 1.7, 3.5, 4.8], "RPBE": [-0.19, 1.21, 0.7, 2.7, 4.1], "bonds_at_the_saddle": "N–H 1.37 Å", "log10_prefactor": 13.3}, {"step": "NH2* → NH* + H*", "times": "9", "rev-vdW-DF2": [0.17, 1.25, 2.4, 4.4, 5.7], "r²SCAN+rVV10": [0.1, 1.32, 1.7, 3.7, 5.2], "optB88-vdW": [0.24, 1.3, 1.8, 3.9, 5.3], "RPBE": [0.3, 1.34, 1.5, 3.6, 5.1], "bonds_at_the_saddle": "N–H 1.49 Å", "log10_prefactor": 15.3}, {"step": "NH* → H* + N*", "times": "9", "rev-vdW-DF2": [0.27, 1.15, 2.8, 4.6, 5.9], "r²SCAN+rVV10": [0.26, 1.22, 2.0, 4.0, 5.4], "optB88-vdW": [0.3, 1.16, 2.7, 4.5, 5.8], "RPBE": [0.26, 1.09, 3.4, 5.1, 6.3], "bonds_at_the_saddle": "N–H 1.43 Å", "log10_prefactor": 14.7}, {"step": "CHC* + H* → C2H2*", "times": "4", "rev-vdW-DF2": [-0.21, 0.73, 5.1, 6.5, 7.4], "r²SCAN+rVV10": [-0.11, 0.81, 4.2, 5.8, 6.8], "optB88-vdW": [-0.27, 0.73, 5.1, 6.5, 7.4], "RPBE": [-0.26, 0.72, 5.2, 6.6, 7.5], "bonds_at_the_saddle": "C–H 1.47 Å", "log10_prefactor": 12.9}, {"step": "C2H2* → 2 CH*", "times": "4", "rev-vdW-DF2": [-0.46, 1.28, 0.3, 2.6, 4.2], "r²SCAN+rVV10": [-0.61, 1.28, 0.4, 2.7, 4.3], "optB88-vdW": [-0.34, 1.27, 0.4, 2.7, 4.3], "RPBE": [-0.44, 1.28, 0.3, 2.6, 4.2], "bonds_at_the_saddle": "C–C 2.02 Å", "log10_prefactor": 13.9}, {"step": "CH* → C* + H*", "times": "8", "values": "as above"}, {"step": "C* + N* → CN*", "times": "9", "rev-vdW-DF2": [0.03, 1.57, -4.4, -1.4, 0.6], "r²SCAN+rVV10": [0.06, 1.68, -5.6, -2.4, -0.2], "optB88-vdW": [-0.06, 1.44, -2.9, -0.2, 1.7], "RPBE": [0.01, 1.53, -3.9, -1.0, 1.0], "bonds_at_the_saddle": "C–N 2.01 Å", "log10_prefactor": 12.4}, {"step": "CN* + H* → HCN*", "times": "9", "rev-vdW-DF2": [0.0, 0.71, 5.2, 6.6, 7.5], "r²SCAN+rVV10": [0.14, 0.79, 4.3, 5.8, 6.9], "optB88-vdW": [-0.03, 0.71, 5.2, 6.5, 7.5], "RPBE": [-0.03, 0.72, 5.2, 6.5, 7.5], "bonds_at_the_saddle": "C–H 1.44 Å", "log10_prefactor": 12.8}, {"step": "HCN* → HCN(g)", "times": "9", "rev-vdW-DF2": [2.28, 2.28, -6.6, -2.4, 0.5], "r²SCAN+rVV10": [2.52, 2.52, -9.1, -4.5, -1.3], "optB88-vdW": [2.14, 2.14, -5.0, -1.2, 1.6], "RPBE": [1.49, 1.49, 1.9, 4.6, 6.4], "log10_prefactor": 17.6}, {"step": "2 H* → H2*, with no saddle by assumption", "times": "11", "values": "as above"}, {"step": "H2* → H2(g)", "times": "11", "values": "as above"}]}]}, "competing_reactions": {"fastest_steps_of_each_reactant_and_ligand": {"Ir(C2H4)2(Cp)*": [{"step": "Ir(C2H4)2(Cp)* → Ir(C2H4)2* + (Cp)*", "values": "as above"}, {"step": "Ir(C2H4)2(Cp)* → Ir(cyclo[CCHCHCHCH])(C2H4)2* + H*", "rev-vdW-DF2": [-3.48, 7.8, 8.6, 9.2], "r²SCAN+rVV10": [-3.82, 0.51, 8.5, 9.2, 9.7], "optB88-vdW": [-3.32, 6.6, 7.7, 8.4], "RPBE": [-2.55, 0.74, 6.0, 7.2, 8.0], "bonds_at_the_saddle": "C–H 1.47 Å", "log10_prefactor": 13.7}, {"step": "Ir(C2H4)2(Cp)* + H* → Ir(C2H4)2* + CpH*", "note": "Its top isn't a converged saddle, but is held where a learned potential's was.", "rev-vdW-DF2": [-3.41, 0.4, 7.9, 8.6, 9.1], "r²SCAN+rVV10": [-3.61, 0.38, 8.1, 8.8, 9.3], "optB88-vdW": [-3.39, 0.42, 7.6, 8.4, 8.9], "RPBE": [-2.79, 0.41, 7.7, 8.5, 9.0], "log10_prefactor": 12.1}, {"step": "Ir(C2H4)2(Cp)* → Ir(C2H4)2Cp(g)", "rev-vdW-DF2": [1.6, 1.6, 0.5, 3.5, 5.5], "r²SCAN+rVV10": [2.0, 2.0, -3.7, 0.0, 2.5], "optB88-vdW": [1.54, 1.54, 1.2, 4.0, 5.9], "RPBE": [-0.09, 0.0, 13.0, 13.1, 13.1], "log10_prefactor": 17.6}], "NH3*": [{"step": "NH3* + NH* → 2 NH2*", "rev-vdW-DF2": [-0.52, 0.59, 6.5, 7.3, 8.0], "r²SCAN+rVV10": [-0.56, 0.65, 5.8, 6.8, 7.5], "optB88-vdW": [-0.54, 0.57, 6.7, 7.5, 8.1], "RPBE": [-0.48, 0.56, 6.8, 7.6, 8.2], "bonds_at_the_saddle": "N–H 1.29 Å, N–H 1.31 Å", "log10_prefactor": 12.5}, {"step": "NH3* + N* → NH2* + NH*", "rev-vdW-DF2": [-0.62, 0.72, 5.0, 6.1, 6.8], "r²SCAN+rVV10": [-0.72, 0.77, 4.5, 5.6, 6.5], "optB88-vdW": [-0.61, 0.68, 5.4, 6.4, 7.1], "RPBE": [-0.44, 0.75, 4.7, 5.8, 6.6], "bonds_at_the_saddle": "N–H 1.16 Å, N–H 1.50 Å", "log10_prefactor": 12.4}, {"step": "NH3* → NH2* + H*", "values": "as above"}, {"step": "NH3* → NH3(g)", "rev-vdW-DF2": [1.39, 1.39, 1.6, 4.0, 5.6], "r²SCAN+rVV10": [1.55, 1.55, -0.1, 2.5, 4.3], "optB88-vdW": [1.37, 1.37, 1.8, 4.1, 5.7], "RPBE": [0.86, 0.86, 7.3, 8.6, 9.6], "log10_prefactor": 16.2}], "C2H4*": [{"step": "C2H4* → CH2CH* + H*", "values": "as above"}, {"step": "C2H4* → 2 CH2*", "rev-vdW-DF2": [-0.02, 1.13, 1.7, 3.7, 5.1], "r²SCAN+rVV10": [-0.1, 1.11, 2.0, 3.9, 5.3], "optB88-vdW": [0.02, 1.21, 1.0, 3.1, 4.6], "RPBE": [0.04, 1.25, 0.5, 2.7, 4.2], "bonds_at_the_saddle": "C–C 1.98 Å", "log10_prefactor": 13.7}, {"step": "C2H4* → C2H4(g)", "rev-vdW-DF2": [1.68, 1.68, -0.7, 2.3, 4.4], "r²SCAN+rVV10": [1.92, 1.92, -3.2, 0.2, 2.6], "optB88-vdW": [1.63, 1.63, -0.1, 2.8, 4.8], "RPBE": [0.92, 0.92, 7.4, 9.0, 10.1], "log10_prefactor": 17.1}], "(Cp)*": [{"step": "(Cp)* → CHCHCHCHCH*", "values": "as above"}, {"step": "(Cp)* → cyclo[CCHCHCHCH]* + H*", "rev-vdW-DF2": [0.57, 1.29, 1.0, 3.2, 4.8], "r²SCAN+rVV10": [0.51, 1.31, 0.8, 3.0, 4.6], "optB88-vdW": [0.6, 1.32, 0.7, 2.9, 4.5], "RPBE": [0.62, 1.33, 0.7, 2.9, 4.5], "bonds_at_the_saddle": "C–H 1.62 Å", "log10_prefactor": 14.6}]}, "the_precursor_alone": {"about": "One dose and purge of the precursor on the clean face at 400 °C, in rev-vdW-DF2's simulation.", "gases_given_off_less_taken_up_per_nm2": {"H2(g)": 6.9, "Ir(C2H4)2Cp(g)": -1.6, "C2H4(g)": 0.12}, "left_on_each_nm2": {"CHCCHC*": 2.9, "C*": 2.1}, "one_of_its_routes": "Ir(C2H4)2Cp(g) → Ir(s) + 2 CHCCHC* + 9/2 H2(g) + C*", "steps": [{"step": "Ir(C2H4)2Cp(g) → Ir(C2H4)2(Cp)*", "values": "as above"}, {"step": "Ir(C2H4)2(Cp)* → Ir(C2H4)2* + (Cp)*", "values": "as above"}, {"step": "Ir(C2H4)2* → Ir(C2H4)* + C2H4*", "values": "as above"}, {"step": "(Cp)* → CHCHCHCHCH*", "values": "as above"}, {"step": "CHCHCHCHCH* → CHCHCCHCH* + H*", "values": "as above"}, {"step": "CHCHCCHCH* → CHCHCCHC* + H*", "values": "as above"}, {"step": "CHCHCCHC* → CHCCHC* + CH*", "values": "as above"}, {"step": "Ir(C2H4)* → Ir* + C2H4*", "values": "as above"}, {"step": "C2H4* → CH2CH* + H*", "times": "2", "values": "as above"}, {"step": "CH2CH* → C2H2* + H*", "times": "2", "values": "as above"}, {"step": "C2H2* → CHC* + H*", "times": "2", "values": "as above"}, {"step": "2 CHC* → CHCCHC*", "values": "as above"}, {"step": "CH* → C* + H*", "values": "as above"}, {"step": "2 H* → H2*, with no saddle by assumption", "times": "9/2", "values": "as above"}, {"step": "H2* → H2(g)", "times": "9/2", "values": "as above"}, {"step": "Ir* → Ir(s)", "values": "as above"}]}, "by_thermodynamics": {"about": "Each reactant's most favourable overall reaction by itself or with the film, whatever its rate, among the calculated solids and this network's gases, by rev-vdW-DF2's free energy at 300 °C.", "Ir(C2H4)2Cp": {"reaction": "Ir(C2H4)2Cp(g) → Ir(s) + 23/4 C(s) + 13/4 CH4(g)", "electronic energy, and free energy at 200, 300 and 400 °C with each gas at 1 bar, in eV": {"rev-vdW-DF2": [-5.13, -6.44, -6.68, -6.92], "r²SCAN+rVV10": [-5.27, -6.58, -6.82, -7.06], "optB88-vdW": [-5.21, -6.52, -6.77, -7.0], "RPBE": [-4.32, -5.63, -5.88, -6.11]}, "agreement": "The functionals agree on the sign at 300 °C, where they differ by up to 0.94 eV, or 14% of its mean size."}, "NH3": {"reaction": "NH3(g) → 3/2 H2(g) + 1/2 N2(g)", "electronic energy, and free energy at 200, 300 and 400 °C with each gas at 1 bar, in eV": {"rev-vdW-DF2": [0.84, -0.01, -0.12, -0.24], "r²SCAN+rVV10": [0.99, 0.14, 0.03, -0.09], "optB88-vdW": [0.77, -0.08, -0.19, -0.31], "RPBE": [0.8, -0.05, -0.16, -0.28]}, "agreement": "The functionals disagree on the sign at 300 °C, where they differ by up to 0.22 eV, or 176% of its mean size."}}, "decomposition_in_the_gas": {"method": "Single points in Gaussian bases in our DFT code, on PBE0-D3(BJ) structures, for the single steps that a search with the learned potential OrbMol-v2 found likeliest. Saddles have transition-state theory's rates, and bonds that break without one a ceiling, from rejoining at every collision. The rates are for 10 Pa of the vapour in 100 Pa of N2, and are forward ones alone, so less is lost where the products rejoin. Surfaces, chains and routes of several steps aren't counted, and can be far faster. Against 5 measured rates of silanes' and aluminium alkyls' eliminations at high pressure, the rates were off by a mean factor of 18.1 in ωB97M-V, 19.8 in PBE0-D3(BJ) and 86.0 in r²SCAN-D4. As free-energy barriers, in ωB97M-V, 8 differences between them of over 0.2 eV (0.68 on average) were 29% off, and 100% had the right sign. So ωB97M-V missed our pass mark (tenfold, with differences under 50% off and 85% right in sign). No transition metal's rate was checked, nor the slowing at low pressure. These rates aren't in the simulation.", "Ir(C2H4)2Cp": {"fastest_at_400_°C": "Ir(C2H4)2Cp → Ir(C2H4)Cp + C2H4", "log10 of a ceiling on the calculated channels' forward rate per second at 200, 300 and 400 °C": {"ωB97M-V": [-3.6, 0.2, 2.9], "PBE0-D3(BJ)": [-4.6, -0.6, 2.2], "r²SCAN-D4": [-4.5, -0.5, 2.4], "ωB97M(2)": [-5.3, -1.1, 1.8], "CCSD(T)": [-4.0, -0.1, 2.7]}}, "NH3": {"fastest_at_400_°C": "NH3 → NH2 + H", "log10 of a ceiling on the calculated channels' forward rate per second at 200, 300 and 400 °C": {"ωB97M-V": [-38.2, -29.6, -23.6], "PBE0-D3(BJ)": [-36.8, -28.6, -22.7], "r²SCAN-D4": [-36.3, -28.1, -22.3], "ωB97M(2)": [-38.4, -29.8, -23.8], "CCSD(T)": [-37.9, -29.4, -23.5]}}}}, "simulated_growth": {"about": "Simulated every 25 °C. Growth is the metal's atoms a nm² in the last cycle, and counts from 0.15. It's unlimited, as in chemical vapour deposition, if it's over 30 or if a dose of the precursor by itself still deposits over a quarter as much after 200 to 1,900 s of it, on the shared steps, which lack any traps or routes that this cycle's add. That deposit may then still be changing, by tenfold or more. What one reactant deposits otherwise is named at about that share, and etching is a net loss of the metal. Such rates assume an endless supply of gas. Self-limited growth needn't be saturated, since the cycle may clear the residues that stop a reactant by itself. A window is where growth is self-limited, the metal's share of the deposit is within 9 at.% of the film's, the precursor doesn't go on depositing with its residues, and no foreign solid is named. One is named only if it's favoured at the end of every dose (in unlimited growth, of the precursor's), among the elements and the incomplete set of compounds, nearly all binary, that were calculated. The face also has to hold over one atom a nm² of each of its foreign elements, even if only in whole ligands, so a solid may be favoured within a window too. Of several, the one that gains most for each of its atoms is named, though another may be more stable. Where the cycles swing, and no solid passes that test in all of them, one that passes it in over half of them is named. All four functionals put every checked deposition from a halide, a carbonyl or RuO4 too far uphill, by about half of its enthalpy's mean size, so a lack of growth, or etching, may be false even where they agree.", "doubt": "The precursor's carbon has no sink in the model's main runs, so any that stays shuts the face, and limits the growth by assumption. A lack of deposition by the precursor alone, or a window's upper end, is therefore no sign that it's stable. In the other limit, if its carbon can also become graphite with no barrier, which may be too easy, the precursor alone first goes on depositing at 250 °C in rev-vdW-DF2. Only bare C atoms and chains become graphite, so any other fragments can jam the face, and delay that by over 100 K. At 325 to 350 °C in rev-vdW-DF2; 300 to 325 °C in optB88-vdW the cycles don't settle, but swing, and their mean is given. Such swings need the model's uniform layer, and may not be real. Whether rev-vdW-DF2 has a window rests on which adsorbates are assumed to crowd each other.", "rev-vdW-DF2": {"outcomes": {"50 to 325 °C": "no growth of Ir, with solid C favoured", "350 to 650 °C": "self-limited growth"}, "°C": [100, 150, 200, 250, 300, 350, 400], "Ir in a cycle": [0, 0, 0, 0, 0.023, 0.34, 0.88], "Ir from the precursor alone, with no sink for its carbon": [0, 0, 0, 0, 0, 0, 0], "Ir from the precursor alone, if its residues can form solids, and its carbon graphite, with no barrier": [0, 0, 0, 2.5, 4.5, 17, 370], "where_the_layer_swings_from_cycle_to_cycle_so_that_the_last_ones'_mean_is_given": "325 to 350 °C", "C left in broken ligands by its first dose": [15, 16, 16, 17, 16, 15, 14], "at_325_°C_where_the_cycles_give_no_growth": {"left_on_each_nm2": {"C*": 6.5}}}, "r²SCAN+rVV10": {"outcomes": {"50 to 350 °C": "no growth of Ir, with solid C favoured", "375 to 650 °C": "self-limited growth"}, "°C": [100, 150, 200, 250, 300, 350, 400], "Ir in a cycle": [0, 0, 0, 0, 0, 0.072, 0.49], "Ir from the precursor alone, with no sink for its carbon": [0, 0, 0, 0, 0, 0, 0], "Ir from the precursor alone, if its residues can form solids, and its carbon graphite, with no barrier": [0, 0, 0, 0.0057, 3.1, 6.5, 45], "C left in broken ligands by its first dose": [15, 16, 16, 17, 17, 16, 15], "at_350_°C_where_the_cycles_give_no_growth": {"left_on_each_nm2": {"C*": 6.8}, "most_limiting_step": "C* + N* → CN*, in the dose and purge of NH3. Its barrier on the bare face is 1.68 eV. Made ten times faster both ways, it raises the growth a few cycles later from 0.072 to 0.18, the most of 38 tried that pile up no residue. Over the last 20 of 200 more cycles the mean growth is 0.18 with that haste, and 0.072 without."}}, "optB88-vdW": {"outcomes": {"50 to 300 °C": "no growth of Ir, with solid C favoured", "325 °C": "self-limited growth, with solid C favoured", "350 to 650 °C": "self-limited growth"}, "°C": [100, 150, 200, 250, 300, 350, 400], "Ir in a cycle": [0, 0, 0, 0, 0.1, 0.9, 1.4], "Ir from the precursor alone, with no sink for its carbon": [0, 0, 0, 0, 0, 0, 0], "Ir from the precursor alone, if its residues can form solids, and its carbon graphite, with no barrier": [0, 0, 0, 2.7, 4.3, 8.3, 140], "where_the_layer_swings_from_cycle_to_cycle_so_that_the_last_ones'_mean_is_given": "300 to 325 °C", "C left in broken ligands by its first dose": [15, 16, 16, 16, 16, 14, 14], "at_300_°C_where_the_cycles_give_no_growth": {"left_on_each_nm2": {"C*": 6.3, "CHCCHC*": 0.13}}}, "RPBE": {"outcomes": {"50 to 650 °C": "no growth of Ir"}, "°C": [100, 150, 200, 250, 300, 350, 400], "Ir in a cycle": [0, 0, 0, 0, 0, 0, 0], "Ir from the precursor alone, with no sink for its carbon": [0, 0, 0, 0, 0, 0, 0], "Ir from the precursor alone, if its residues can form solids, and its carbon graphite, with no barrier": [0, 0, 0, 0, 0, 0, 0], "C left in broken ligands by its first dose": [0, 0.007, 0.013, 0.023, 0.036, 0.052, 0.07], "at_400_°C_where_the_cycles_give_no_growth": {"left_on_each_nm2": {"C*": 1.3}, "most_limiting_step": "NH3* → NH2* + H*, in the dose and purge of NH3. Its barrier on the bare face is 1.21 eV. Made ten times faster both ways, it raises the growth a few cycles later from 0.005 to 0.0075, the most of 27 tried that pile up no residue. Over the last 20 of 200 more cycles the mean growth is 0.0083 with that haste, and 0.0049 without."}}, "rev-vdW-DF2, if every adsorbate crowds every other": {"50 to 650 °C": "no growth of Ir, with solid C favoured"}}, "one_simulated_cycle": {"about": "Cycle 6 of rev-vdW-DF2's simulation at 375 °C, on each nm². Only the largest amounts are given.", "doses": [{"dose": "Ir(C2H4)2Cp", "gases_given_off_less_taken_up": {"H2(g)": 3.6, "Ir(C2H4)2Cp(g)": -0.83, "C2H4(g)": 0.12}, "left_after_its_purge": {"C*": 4.2, "CHCCHC*": 1.6}}, {"dose": "NH3", "gases_given_off_less_taken_up": {"H2(g)": 7000000, "NH3(g)": -4700000, "N2(g)": 2400000, "HCN(g)": 5.4, "CH4(g)": 1.3, "C2H4(g)": 0.28}, "left_after_its_purge": {"C*": 3.4}}]}, "simulated_window_up_to_400_°C": {"rev-vdW-DF2": "350 to 400 °C", "r²SCAN+rVV10": "375 to 400 °C", "optB88-vdW": "350 to 400 °C", "RPBE": "none", "agreement": "The functionals disagree on whether there is one.", "rev-vdW-DF2, if every adsorbate crowds every other": "none", "rev-vdW-DF2, if the steps whose tops weren't found have no barrier": "350 to 400 °C", "what the precursor's own deposition leaves of each window if its carbon can also become graphite with no barrier": {"rev-vdW-DF2": "none", "r²SCAN+rVV10": "none", "optB88-vdW": "none"}, "caveat": "Within rev-vdW-DF2's window, a long dose of the precursor by itself favours solid C. It might go on decomposing on that solid, which the model can't show, so a real window may end far lower.", "solids_within_a_cycle": "At 375 °C rev-vdW-DF2 favours solid C after Ir(C2H4)2Cp, by 1.01 eV an atom. The model keeps such atoms on top, for another dose to remove, so a real film may be less pure, or that solid.", "self-limited growth, without the window's other conditions": {"rev-vdW-DF2": "350 to 400 °C", "r²SCAN+rVV10": "375 to 400 °C", "optB88-vdW": "325 to 400 °C", "RPBE": "none"}}}